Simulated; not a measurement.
{"property": "XPS core-level shifts at a defect", "host": "bixbyite In₂O₃", "formula": "In2O3", "space_group": "Ia-3", "defect": "Au on a site of In", "symbol": "Au_In(0)", "charge": 0, "series": ["Core-level shifts of the host's atoms around a guest on a site of In in bixbyite In₂O₃"], "method": "Every value is calculated by DFT, and not measured, in the plane-wave PAW program VASP 6.6.1. The cell has 160 sites, on a lattice from r²SCAN in our DFT code, with one mean-value k-point, a cutoff of 410 eV and the PAW files Au, In_d and O. The start is the lowest state of this charge in an earlier search of many sites, shapes and spins, in r²SCAN and HSE06. Its relaxation is in the meta-GGA r²SCAN, as a closed shell. That state's bonds, charges and core levels are used to choose at most three atoms, within 5.5 Å of the defect. On that structure, r²SCAN, the screened hybrid HSE06 and the GGA PBEsol give each one's binding energy as the difference of two total energies (ΔSCF), without and with a whole core hole. Its electron leaves the cell, the valence electrons relax, and the atoms and the other core electrons are held. The hole has no spin, and there is no spin–orbit coupling. Such an energy holds a constant of the PAW file, so only its shift is given, from a reference in the same supercell. Our own code aligns each cell with the perfect one by its far atoms' core levels, and takes out the potential of a charged defect's images, as Kumagai and Oba's point charges (Phys. Rev. B 89, 195205) in the crystal's calculated static permittivity. Bader charges are from critic2, with the smooth valence density summed in the whole density's basins, so they can differ from all-electron ones. The warm-ups start from neutral atoms' density, which in a charged cell draws a harmless warning from VASP's mixer (BRMIX).", "definitions": "A positive shift is to a higher binding energy. It's that between two peaks of one sample, with one Fermi level, in the limit of few defects. A defect that moves the Fermi level also moves all the peaks together, which isn't counted. A charged defect's own potential is counted, with no screening by free carriers or by a nearby defect of the other sign. The initial-state part is from the Kohn–Sham core level in the ground state, and the screening part is the rest, which is negative where the electrons screen the hole better than at the reference. The final state is the one that an SCF with a closed shell reached, and there are no satellites, widths or intensities. Few atoms lie beside a dilute defect, so a shift doesn't show that its peak could be seen. A small v is a vacancy.", "lab_check": "This method missed its lab check, whose mark was a mean miss of 25%. On 36 shifts of a host's atom with one or two known bonds changed, r²SCAN's mean miss was 0.63 eV, or 56% of the measured shifts' mean size (59% in HSE06 and 52% in PBEsol). Of the 34 that were measured at 0.3 eV or more, it gave 33 the right sign and 1 almost no shift, but it gave the smaller shift of Si–H in silicon the wrong sign. All are lines of O, C, Si, Ge or As, so no metal's line was checked, and none was measured at a lone defect in a bulk crystal. They are of the same bond at a surface, at an interface or in a film, where its strain, screening and charge differ. Our shift was too large in 13 of the 14 where our defect was charged (mostly O–H), and too small in 15 of the 22 where it was neutral. On 6 shifts between two forms of a guest, mostly in heavily doped or implanted samples, r²SCAN's mean miss was 2.55 eV (89%), with every sign right. Most of that miss is from two shifts in SiO₂ between forms of opposite charge, which it made about 2.5 times too large.", "known_error": "In our tests in r²SCAN, a cell about twice as large moved 35 shifts at 16 charged defects by a mean 0.02 eV (1.5% of their mean size) and at most 0.08, and 12 shifts at 6 neutral ones by a mean 0.04 eV (6%) and at most 0.15, at a deep defect in silicon. A cutoff of 600 eV with harder PAW files for the light elements moved 20 shifts by a mean 0.01 eV (0.7%). Like atoms' core levels in the perfect cells differ by up to 0.04 eV, and mostly by under 0.01, so a shift of under 0.1 eV means little. Searching 47 defects again, with three times the random moves, found a state that was over 0.1 eV lower at 5 of their 154 stable charges (3%), all in oxides.", "notes": ["Au's own line isn't given, as this defect is the reference for Au's other forms in this crystal."], "lines": [{"line": "O 1s", "atom": "O3", "which": "the O whose bonds the defect changes most, or one of several such, which is on or near a site of its own, 2.0 Å from the nearest part of the defect", "neighbours_in_r²SCAN": "1 Au at 1.99 Å and 3 In at 2.22 to 2.25 Å", "Bader_charge_in_r²SCAN_e": -1.1, "against": "the line of O in the perfect crystal", "shift_eV": {"r²SCAN": 0.59, "HSE06": 0.64, "PBEsol": 0.61}, "agreement_between_methods": "The three methods agree on the sign. They span 0.05 eV, or 8% of their mean size.", "parts_in_r²SCAN_eV": {"initial_state": 0.85, "screening": -0.26}, "alignment_and_images_included_in_r²SCAN_eV": -0.02, "reference_sites_in_r²SCAN": [{"neighbours": "4 In at 2.13 to 2.23 Å", "Bader_charge_e": -1.29}]}, {"line": "O 1s", "atom": "O7", "which": "of the O at and around the defect, the one with the largest negative initial-state shift, which is on or near a site of its own, 2.6 Å from the nearest part of the defect", "neighbours_in_r²SCAN": "3 In at 2.05 to 2.11 Å and 1 Au at 2.63 Å", "Bader_charge_in_r²SCAN_e": -1.25, "against": "the line of O in the perfect crystal", "shift_eV": {"r²SCAN": -0.7, "HSE06": -0.7, "PBEsol": -0.64}, "agreement_between_methods": "The three methods agree on the sign. They span 0.06 eV, or 9% of their mean size.", "parts_in_r²SCAN_eV": {"initial_state": -0.76, "screening": 0.06}, "alignment_and_images_included_in_r²SCAN_eV": -0.02, "reference_sites_in_r²SCAN": [{"neighbours": "4 In at 2.13 to 2.23 Å", "Bader_charge_e": -1.29}]}, {"line": "In 3d", "atom": "In17", "which": "of the In at and around the defect, the one with the largest initial-state shift, which is on or near a site of its own, 3.9 Å from the nearest part of the defect", "neighbours_in_r²SCAN": "6 O at 2.05 to 2.25 Å", "Bader_charge_in_r²SCAN_e": 1.93, "against": "the line of In on the same kind of site in the perfect crystal", "shift_eV": {"r²SCAN": -0.21, "HSE06": -0.21, "PBEsol": -0.19}, "shift_from_the_mean_line_of_all_its_sites_eV": {"r²SCAN": -0.19, "HSE06": -0.19, "PBEsol": -0.18}, "agreement_between_methods": "The three methods agree on the sign. They span 0.02 eV, or 10% of their mean size.", "parts_in_r²SCAN_eV": {"initial_state": -0.2, "screening": -0.01}, "alignment_and_images_included_in_r²SCAN_eV": -0.02, "reference_sites_in_r²SCAN": [{"share": 0.25, "neighbours": "6 O at 2.18 Å", "Bader_charge_e": 1.94, "shift_from_the_mean_eV": -0.04}, {"is_this_atom's": true, "share": 0.75, "neighbours": "6 O at 2.13 to 2.23 Å", "Bader_charge_e": 1.93, "shift_from_the_mean_eV": 0.01}]}], "structure_in_r²SCAN": {"shape": "One Au lies on a 6-fold site of In, with 4 O at 1.99 to 2.10 Å. The site of In that holds Au is of kind 2 of 2, which has 6 O at 2.13 to 2.23 Å in the perfect crystal.", "largest_force_eV_per_Å": 0.03, "nearest_and_most_shifted_atoms": {"columns": "atom, x, y and z (Å from the defect's middle), Bader charge (e), and initial-state shift (eV; In 3d and O 1s) from its own site in the perfect crystal, or for one of the defect's own atoms from its reference", "rows": ["Au1 0.000 0.000 0.000 +1.14 –", "O2 -0.968 -1.073 -1.371 -1.10 +0.85", "O3 0.967 1.073 -1.373 -1.10 +0.85", "O4 1.250 1.070 1.295 -1.13 +0.74", "O5 -1.251 -1.070 1.297 -1.13 +0.73", "O6 -1.522 1.818 1.148 -1.25 -0.76", "O7 1.522 -1.818 1.149 -1.25 -0.76", "In8 -2.188 -2.519 -0.150 +1.92 +0.18", "In9 2.187 2.521 -0.151 +1.92 +0.18", "In10 2.510 -0.397 2.365 +1.93 -0.10", "In11 -2.511 0.398 2.365 +1.93 -0.10", "In12 0.039 -2.547 2.397 +1.94 -0.15", "In13 -0.040 2.548 2.397 +1.94 -0.14", "In14 0.021 -2.547 -2.709 +1.94 +0.11", "In15 -0.023 2.549 -2.709 +1.94 +0.10", "In16 2.574 0.310 -2.713 +1.93 +0.08", "In17 2.927 -2.570 -0.145 +1.93 -0.20", "In18 -2.928 2.571 -0.145 +1.93 -0.20"]}, "primitive_cell_Å": ["5.0785 5.0785 5.0785", "5.0785 -5.0785 -5.0785", "-5.0785 5.0785 -5.0785"], "supercell_matrix": [[-1, 1, 0], [-1, -1, -2], [-1, -2, -1]], "nearest_image_Å": 14.4}, "run_times": ["r²SCAN relaxation in VASP, with core levels and a triplet's single point (160 atoms): 2,378 s on 16 vCPUs (AMD EPYC).", "r²SCAN relaxation of the perfect cell in VASP, with core levels and Bader charges (160 atoms): 545 s on 16 vCPUs (AMD EPYC).", "r²SCAN single point in VASP, and its Bader charges in critic2, 2 runs (160 atoms): 358 to 965 s each on 16 vCPUs (AMD EPYC).", "r²SCAN single points without a core hole and with each, in VASP, from a semilocal warm-up, 3 runs (160 atoms): 1,473 to 2,514 s each on 16 vCPUs (AMD EPYC).", "HSE06 single point without a core hole, in VASP, from a semilocal warm-up, 2 runs (160 atoms): 1,614 to 1,902 s each on 16 vCPUs (AMD EPYC, Intel Xeon).", "HSE06 single point with a core hole, in VASP, from a semilocal warm-up, 6 runs (160 atoms): 1,408 to 3,421 s each on 16 vCPUs (AMD EPYC, Intel Xeon).", "PBEsol single points without a core hole and with each, in VASP, from a semilocal warm-up, 3 runs (160 atoms): 446 to 1,789 s each on 16 vCPUs (AMD EPYC).", "PBEsol single point without a core hole, in VASP, from a semilocal warm-up (160 atoms): 215 s on 16 vCPUs (AMD EPYC)."]}